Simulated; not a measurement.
{"formula": "NiAuF6", "space_group": "C2/c", "property": "refractive index and optical absorption", "method": {"name": "r²SCAN+U by independent particles, moved to HSE06's gap, without excitons, local fields, phonons or spin–orbit coupling", "program": "dft", "known_error": "We have no test on magnets, and in our tests on 54 other crystals with direct gaps over 1.2 eV, it missed the refractive index measured below the gap by 3% on average."}, "notes": ["The onsets share the error of HSE06's gap. In our tests on 44 magnetic insulators of 3d metals, HSE06 missed the measured gap, mostly an edge of absorption, by 0.7 eV on average, and was usually too wide.", "Coordinates of k are in the reciprocal axes of the conventional cell.", "The remaining notes are on the crystal's structure and ground state.", "r²SCAN+U can choose the wrong magnetic order, or give one to a crystal that really has none."], "caution": "Some of these results are doubtful; see the notes after them.", "structure": {"cell": {"a": 4.992, "b": 8.355, "c": 9.411, "beta": 93.05}, "sites": [["Ni", "4e", 0, 0.3372, 0.25], ["Au", "4a", 0, 0, 0], ["F", "8f", 0.1523, 0.1659, 0.1263], ["F", "8f", 0.1576, 0.4928, 0.1304], ["F", "8f", 0.1626, 0.1664, 0.6223]], "relaxed_in": "r²SCAN+U (U = 2.4 eV on Ni)", "starting_structure": "a calculated one from the Alexandria database"}, "values": {"refractive_index_at_long_wavelengths": 2.04, "electronic_permittivity": 4.16, "refractive_index_at_589_nm": 2.27, "refractive_index_at_589_nm_by_polarisation": {"at 38° from a": 2.1, "along b": 2.19, "at 35° from c": 2.51}, "birefringence_at_long_wavelengths": 0.227, "birefringence_at_589_nm": 0.405, "abbe_number": null, "onset_of_direct_absorption_at_1_per_μm_eV": 2.3, "onset_above_band_gap_eV": 0.29, "onset_of_direct_absorption_at_10_per_μm_eV": 2.5, "direct_absorption_at_589_nm_per_μm": 0, "efficiency_of_an_ideal_solar_cell_0.5_μm_thick_by_direct_absorption_percent": 11.7}, "ground_state": {"method": "r²SCAN+U", "program": "dft", "energy_above_hull_meV_per_atom": 54, "magnetic_order": "ferrimagnetic"}, "notes_on_the_results": {"notes": ["Every transition is moved up by 1.31 eV, which makes the least direct gap 2.20 eV, as in HSE06. The band gap in HSE06 is 2.01 eV, and without a phonon or the flip of a spin nothing is absorbed between the two.", "The transition across r²SCAN+U's least direct gap, at the zone-boundary point k = (0, 1, 0), is forbidden or nearly so: its Kane energy 2|p|²/m is under 0.01 eV. No transition at that point up to 3.0 eV higher has a mean Kane energy of 1 eV.", "The polarisations' onsets lie close together: their spread, from where one reaches 1 per μm to where all do, is 0.06 eV.", "Up to 9 eV, the mean ε₂, smoothed by 0.1 eV, has peaks of 1.2 at 2.5 eV, 5.8 at 3.4 eV, 2.6 at 6.0 eV and 3.9 at 7.3 eV.", "The mean index rises by 0.0169 from 656 to 486 nm, for an Abbe number of 75.6, which doesn't count, since the crystal absorbs at or near those wavelengths.", "Sunlight (AM1.5G) offers 14.4 mA/cm² above the band gap of 2.01 eV, of which a film 500 nm thick on a mirror, with no reflection at its front, absorbs 7.5 by direct transitions. With only the radiative loss of a perfect absorber with that gap, a film's efficiency would be 11.7%. That is as uncertain as the absorption near the edge.", "The shift exceeds the gap that it corrects, so the strength of the absorption near the edge is uncertain. Where that absorption is strong, the index is uncertain too, even at long wavelengths. In a magnet one shift for all transitions is crude, and those within an ion's own shell, which colour many such crystals, are missing. If p, d or f levels of Au form a band edge, spin–orbit coupling mixes them, which can brighten a weak or forbidden transition, though not one that parity forbids.", "The remaining notes are on the crystal's structure and ground state.", "The crystal's relaxation began in space group P-31c with 16 atoms in the primitive cell, and didn't keep that symmetry.", "The crystal has moments on Au, which has no U, and in our tests on such compounds the gap in r²SCAN+U was typically a third of HSE06's."]}, "run_times": {"this_property": ["HSE06 single point with band energies (16 atoms, 45 k-points, bands at 8 k-points, spin-polarised): 38 s on 16 vCPUs (AMD EPYC).", "r²SCAN+U single point with independent-particle optics (16 atoms, 192 k-points, 48-point k-mesh for the optics, 135 bands, k·p interpolation between the k-points, spin-polarised): 44 s on 16 vCPUs (AMD EPYC).", "r²SCAN+U single point with independent-particle optics (16 atoms, 192 k-points, 1 k-point for the optics, 31 empty bands, spin-polarised): 48 s on 16 vCPUs (AMD EPYC).", "Together these used 35 vCPU-minutes."]}}